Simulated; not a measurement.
{"step": "C2H6* → 2 CH3*", "face": "tetragonal WSi₂(112)", "about": "Part of a network of reactions for the thermal atomic layer deposition of WSi2 on itself. The slab was cut from the crystal at rev-vdW-DF2's lattice (a = 3.226, c = 7.858 Å), and is 8.4 Å thick, with its lowest 57% of atoms held and Si outermost. In rev-vdW-DF2 it had the lowest surface energy of 19 endings of 9 low-index faces that aren't polar, each in its smallest cell, at chemical potentials midway between those of the film's equilibria with its two neighbouring solids. In rev-vdW-DF2's tests of this slab with Cl, CO and an adatom, a finer k-mesh than the energies' moved an energy of adsorption by up to 0.005 eV (0.3%), a wider cell (where the site was the same) by 0.04 eV (2.4%), and more held layers by 0.09 eV (5.5%), where the percentages are of those energies' mean size. Its outer atoms shift off their symmetric places, in patterns that lie within 0.02 eV a cell of one another. The film is taken to be this form of the crystal, though it may grow in another, or be amorphous.", "method": "Plane-wave PAW DFT in our DFT code. rev-vdW-DF2 made the structures and vibrations, from starts that learned potentials proposed, and r²SCAN+rVV10, optB88-vdW and RPBE are single points on those structures. optB88-vdW is close kin to rev-vdW-DF2, so their agreement shows little, and RPBE has no dispersion, so it binds large fragments too weakly. A star marks what is adsorbed. Each fragment is alone in its cell on a clean face, where a film that grows is crowded and rough. Energies are electronic, with no zero-point energy unless they say so. The slab is W24Si60, with its lowest 48 atoms held, in a cell of 1.24 nm² by 25 Å, with a dipole correction. Its k-mesh is 2×2 shifted for structures and 3×3 for energies, which are extrapolated from a Gaussian smearing of 0.2 eV. Each energy had a search for lower electronic states. rev-vdW-DF2's also tested for a magnet, and the other methods have spin only where it found one. Wavenumbers are with the slab held still, so by the reduced mass the stretch of a bond to one of its atoms is too low, by up to about half where that atom is much the lighter. Reactants and products are each at their lowest found, and apart, from runs that aren't among those timed here. Free molecules and solids were relaxed in rev-vdW-DF2 too, in cells and meshes of their own, and each method has one cutoff for them and the slab. Atoms count as bonded within 1.22 times the sum of their covalent radii plus 0.1 Å, and hollows of different stacking aren't told apart.", "search": "The learned potential PET-MAD began 18 scans and 40 guesses with the bonds half made, and refined the lowest, which it also tried at 24 other places. Another learned potential climbed from 32 copies of the lowest tops. DFT tried 3 of the lowest paths, and a lower one may exist. Moves between sites and conformers are taken to be faster than the step. One calculator jumped between all these structures, which is the likely cause of any warning on its trajectory's energy.", "known_errors": ["Against 15 barriers of small molecules on Ru, Rh, Ir and NiAl, derived from measurements (three are those of functionals that match molecular beams, one of them RPBE), the mean absolute error was 0.41 eV (46% of the mean size) in rev-vdW-DF2, 0.50 (55%) in r²SCAN+rVV10, 0.35 (39%) in optB88-vdW and 0.16 (18%) in RPBE. On average rev-vdW-DF2 put the 7 from the gas 0.56 eV (77%) too low, the 5 splittings on the surface 0.29 eV (31%) too low and the 3 recombinations 0.28 eV (22%) too high. In rev-vdW-DF2, 29 differences between them of over 0.2 eV (0.87 on average) were 58% off, and 86% had the right sign. So rev-vdW-DF2 missed our pass mark (0.2 eV and 25%, with differences under 50% off and 85% right in sign). RPBE met it. Trends between faces are barely tested. No measured case had a halogen, a precursor or a large ligand, or was on Mo or a silicide.", "A random 162 steps were searched again on PET-MAD alone, about three times as hard and from another seed. In rev-vdW-DF2 its top was over 0.1 eV lower (about 14% of a typical barrier) in 24, and that much higher in 11. Only 10 of the lower ones were converged saddles that lead to the products, and those were at most 0.5 eV lower.", "As a test of the program alone, VASP made r²SCAN+rVV10 single points on the same structures for 1099 steps of smaller fragments without spin. Its barriers differed from our DFT code's by a mean 0.004 eV (0.6% of their mean size), and by at most 0.03."], "outcome": "The top is a saddle that was converged on DFT's forces, with a negative curvature along its mode. DFT relaxations from its two sides gave the structures before and after it. Those could stop at 0.05 eV/Å, so either may be a shelf and no true minimum.", "top_above_the_reactants_eV": {"rev-vdW-DF2": 2.1, "r²SCAN+rVV10": 2.01, "optB88-vdW": 2.11, "RPBE": 2.03, "range": "0.10 eV, 5% of their mean size (0.10 eV without RPBE)"}, "top_above_the_free_molecule_eV": {"rev-vdW-DF2": 1.86, "r²SCAN+rVV10": 1.77, "optB88-vdW": 1.82, "RPBE": 2.15, "range": "0.38 eV, 20% of their mean size (0.09 eV without RPBE)", "signs": "agree"}, "reaction_energy_eV": {"rev-vdW-DF2": -1.35, "r²SCAN+rVV10": -1.6, "optB88-vdW": -1.35, "RPBE": -1.28, "range": "0.32 eV, 23% of their mean size (0.25 eV without RPBE)", "signs": "agree"}, "rates": {"about": "By transition-state theory, at kT/h over the highest in free energy of the top and the two sides, with no tunnelling, diffusion or count of equivalent paths. Where two fragments meet, a constant is per site, and is to be multiplied by both coverages. The adsorbate's atoms vibrate harmonically on a rigid slab, with imaginary modes and those under 50 cm⁻¹ raised to that, which understates the entropy of what is loosely bound.", "°C": [200, 300, 400], "forward": {"rev-vdW-DF2_zero_point_change_to_the_top_eV": -0.13, "rev-vdW-DF2_prefactor_over_the_top_at_300_°C_per_s": "1.6e+12", "log10_rate_constant_per_s": {"rev-vdW-DF2": [-8.8, -5.1, -2.4], "r²SCAN+rVV10": [-7.9, -4.3, -1.7], "optB88-vdW": [-8.9, -5.2, -2.5], "RPBE": [-8.1, -4.5, -1.9], "range": [1.0, 0.9, 0.8], "range_without_RPBE": [1.0, 0.9, 0.8]}}, "backward": {"rev-vdW-DF2_zero_point_change_to_the_top_eV": -0.05, "rev-vdW-DF2_prefactor_over_the_top_at_300_°C_per_s": "4.3e+13", "log10_rate_constant_per_s": {"rev-vdW-DF2": [-22.7, -16.2, -11.7], "r²SCAN+rVV10": [-24.4, -17.7, -12.9], "optB88-vdW": [-22.7, -16.3, -11.8], "RPBE": [-21.1, -15.0, -10.7], "range": [3.3, 2.7, 2.2], "range_without_RPBE": [1.7, 1.5, 1.2]}}, "from_the_gas": {"about": "Of an ideal gas that is trapped at every collision, and then either leaves or takes this step, on 15 sites a nm².", "collisions_per_site_and_s_at_10_Pa": [15000.0, 13000.0, 12000.0], "log10_chance_per_collision": {"rev-vdW-DF2": [-20.6, -17.1, -14.6], "r²SCAN+rVV10": [-19.6, -16.3, -13.9], "optB88-vdW": [-20.1, -16.7, -14.3], "RPBE": [-23.7, -19.6, -16.7], "range": [4.1, 3.3, 2.8], "range_without_RPBE": [1.0, 0.8, 0.7]}}}, "in_rev-vdW-DF2": {"apart": {"C2H6*": "no bond to the slab", "CH3*": "C to 1 Si"}, "along_the_path": {"before": {"eV_against_the_top_on_the_structures_mesh": -2.05, "parting_C1–C5_Å": 1.53, "bonded": "no bond to the slab"}, "top": {"eV_against_the_top_on_the_structures_mesh": 0.0, "parting_C1–C5_Å": 2.22, "bonded": "C to 1 Si"}, "after": {"eV_against_the_top_on_the_structures_mesh": -3.34, "parting_C1–C5_Å": 4.5, "bonded": "C to 1 Si (×2)"}}, "at_the_top": {"bonds_to_the_slab_Å": {"C1–Si(s)": [2.09]}, "own_bonds_Å": {"C1–H2": 1.09, "C1–H3": 1.09, "C1–H4": 1.09, "C5–H6": 1.09, "C5–H7": 1.09, "C5–H8": 1.09}, "bader_charge_e": -0.21, "bader_charges_e": {"C1": -0.46, "H2": 0.06, "H3": 0.07, "H4": 0.06, "C5": -0.06, "H6": 0.04, "H7": 0.04, "H8": 0.04}, "work_function_eV": {"clean": 4.63, "with_it": 4.07}, "moment_of_the_cell_μB": 0.64, "largest_move_of_a_slab_atom_Å": 0.07, "wavenumbers_cm-1": "754i 42 66 75 172 180 188 215 592 599 849 914 919 940 1333 1340 1384 1385 2971 3012 3133 3141 3170 3171", "structure_Å": "C1 0.00 0.00 2.15; H2 1.06 0.05 2.40; H3 -0.52 -0.95 2.26; H4 -0.58 0.92 2.23; C5 -0.30 -0.04 4.34; H6 0.08 0.94 4.61; H7 0.32 -0.89 4.62; H8 -1.37 -0.18 4.41; Si(s) 0.12 -0.05 0.06"}}, "notes": ["In RPBE the reactant lies above the free molecule at this structure, so that method's rates here mean little.", "No barrier was sought between the gas and its adsorbed state."], "run_times": ["a search for a fragment's poses with the learned potential PET-MAD (92 atoms): 224 s on 16 vCPUs (AMD EPYC).", "a search for a step's saddles with the learned potential PET-MAD (92 atoms): 1,650 s on 16 vCPUs (AMD EPYC).", "rev-vdW-DF2 search for a saddle and its ends in our DFT code, with the learned potential PET-MAD choosing the steps, 3 runs (92 atoms): 975 to 1,718 s each on 16 vCPUs (AMD EPYC).", "rev-vdW-DF2 relaxation of a slab in our DFT code (84 atoms): 26 s on 16 vCPUs (AMD EPYC).", "rev-vdW-DF2 single point on a slab in our DFT code, with a search for lower electronic states, 4 runs (84 to 92 atoms): 16 to 478 s each on 16 vCPUs (AMD EPYC).", "r²SCAN+rVV10 single point on a slab in our DFT code, with a search for lower electronic states, 3 runs (84 to 92 atoms): 82 to 409 s each on 16 vCPUs (AMD EPYC).", "optB88-vdW single point on a slab in our DFT code, with a search for lower electronic states, 3 runs (84 to 92 atoms): 29 to 274 s each on 16 vCPUs (AMD EPYC).", "RPBE single point on a slab in our DFT code, with a search for lower electronic states, 3 runs (84 to 92 atoms): 19 to 280 s each on 16 vCPUs (AMD EPYC).", "searches for saddles and their ends with a learned potential, and not DFT (92 atoms): 37 s on one shared H100.", "rev-vdW-DF2 force constants of an adsorbate by finite differences in our DFT code, 4 runs (92 atoms): 383 to 684 s each on 16 vCPUs (AMD EPYC)."]}